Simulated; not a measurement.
{"formula": "Lu3Ga5O12", "space_group": "Ia-3d", "property": "point defect", "of": {"defect": "Cl on O's site"}, "method": {"name": "HSE06 supercell at one k-point, with the atoms held where r²SCAN left them after a search in PBEsol, and corrected for its size", "program": "VASP 6.6.1, with our DFT code for the band gap and the permittivities, and pydefect 0.10.1 for the correction"}, "notes": ["Charges from +1 to −1 were calculated, in a supercell of 80 atoms whose images lie 10.5 Å apart. There, at one mean-value k-point, away from Γ, VASP relaxed eleven defect structures with PBEsol, and then, with r²SCAN, the best at each charge that the defect held. A relaxation stops, often at its first step in the second functional, once it is predicted to gain under 4 meV more in the first or 8 meV in the second, and that gain is counted. One that runs out of steps may have up to 50 meV left. The size correction (after Kumagai and Oba) uses a static permittivity of 13.2.", "Only the nearest neighbours are listed, so longer bonds may be left out.", "The remaining notes are on the crystal's structure and ground state.", "The gap in r²SCAN is typically 20 to 30% too narrow, by our tests."], "caution": "Some of these results are doubtful; see the notes after them.", "values": {"host_band_gap_eV": 5.2, "stable_charges": null, "transition_levels": [{"charges": "+1/-1", "above_valence_band_eV": null, "below_conduction_band_eV": null}]}, "structure": {"cell": {"a": 12.172}, "sites": [["Lu", "24c", 0.125, 0, 0.25], ["Ga", "16a", 0, 0, 0], ["Ga", "24d", 0.375, 0, 0.25], ["O", "96h", 0.0266, 0.0569, 0.6505]], "relaxed_in": "r²SCAN", "starting_structure": "a calculated one from the Materials Project"}, "ground_state": {"method": "r²SCAN", "program": "our DFT code", "energy_above_hull_meV_per_atom": 0, "magnetic_order": "none"}, "notes_on_the_results": {"notes": ["VASP then ran HSE06 on four of the defect's structures and on the perfect cell, with the atoms held. Those are the states that were stable in r²SCAN or might become so, and the hybrid hasn't tested any other charge. The valence-band top is the perfect cell's highest level, moved by r²SCAN's step from its k-point to the true top, and the gap of 5.2 eV is HSE06's by our DFT code.", "As the Fermi level rises through the gap, the defect's charge seems to go from +1 to −1. (+1/−1) isn't settled: at a charge of 0, the study in r²SCAN, with self-interaction taken out, traps its electron, and the hybrid binds it less than that study does, and by under 0.6 eV if at all, on a structure from that study. Whatever that state's energy, the charges +1 and −1 cross 4.90 eV above the valence-band top and 0.30 eV below the conduction-band bottom, so the donor level is at least that deep. The charge of −1 may not be stable at all, since the state at a charge of 0 may lie lower.", "Counting from the valence-band top, the study from r²SCAN's energies, in the same gap, has (+1/0) at 4.58 eV; (0/−1) unsettled at 4.98 eV. That study's energy at a charge of 0 isn't plain r²SCAN's, whose self-interaction tends to spread a carrier. The trapped electron's energy is taken from its orbital, as calculated in the same structure without that carrier. Not all of that study's levels are settled.", "At a charge of +1, it has 2 Ga at 2.24 to 2.36 Å and 2 Lu at 2.64 Å, where O had 2 Ga at 1.84 to 1.99 Å and 2 Lu at 2.31 to 2.39 Å, and lies 0.3 Å off the site. At a charge of −1, it has 2 Ga at 2.37 to 2.58 Å, 2 Lu at 2.62 to 2.68 Å and 5 O at 2.79 to 2.87 Å, where O had 2 Ga at 1.84 to 1.99 Å, 2 Lu at 2.31 to 2.39 Å and 4 O at 2.64 to 2.93 Å, and lies 0.4 Å off the site, and one Ga atom has moved 1.0 Å away from the defect's site.", "With self-interaction taken out, the study in r²SCAN traps an electron 0.62 eV from the conduction-band bottom, at a charge of 0. Methods can differ by half an eV or more on such a carrier, even on one structure.", "These further numbers aren't settled. A state at a charge of 0 isn't counted, since a carrier is bound less than in r²SCAN with its self-interaction taken out. If it is counted, then by HSE06's own states, at +1, 0 and −1, the metastable (+1/0) lies 0.14 eV below the conduction-band bottom.", "HSE06 often makes so wide a gap too narrow, by a few tenths of an eV or, in the widest, by over 2 eV, so levels may lie further from one edge or both than is given, and one just inside the true gap may be missed."], "on_the_method": {"known_error": "Twenty donors' levels were 0.13 eV from measured ones on average, but the eight deeper than 0.1 eV were 0.3 off and the worst 1.2."}}, "run_times": {"this_property": ["Our DFT code, r²SCAN single point (80 atoms, 3×3×3 k-mesh): 17 s on 16 vCPUs (AMD EPYC).", "Our DFT code, HSE06 single point (80 atoms, 2×2×2 k-mesh): 3.9 min on 32 vCPUs (AMD EPYC).", "Our DFT code, r²SCAN single point with band energies (80 atoms, 3×3×3 k-mesh, bands at 4 k-points): 20 s on 16 vCPUs (AMD EPYC).", "Our DFT code, r²SCAN DFPT Γ-point phonons, permittivity and Born charges with their ground state (80 atoms, 3×3×3 k-mesh, further k-points of its own for the field's response): 8.7 min on 16 vCPUs (AMD EPYC).", "pydefect, finite-size charge corrections, 17 runs: 2 to 3 s each on 4 vCPUs, summing to 37 s.", "Its runs, timed or not, include those on the perfect crystal, and the semilocal search for the defect's structures."]}}